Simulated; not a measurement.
{"formula": "Fr3Na2F5", "space_group": "I4/mmm", "property": "spin–orbit splittings at the band edges", "method": {"name": "r²SCAN with spin–orbit coupling", "program": "dft", "known_error": "In our tests on 11 semiconductors with no atom heavier than tellurium, r²SCAN's split-off energies were typically 5% under the measured ones (in Carrier and Wei, arXiv:cond-mat/0403409), while its gaps are usually too narrow, and its spin splittings have had only one test against measurement (Sakano et al., arXiv:1205.3005)."}, "notes": ["The bands, and so the gap, were made self-consistent with spin–orbit coupling, with no atom moved.", "The crystal has an inversion, which with time reversal keeps every level twofold, so no band's spins are split.", "Coordinates of k are in the reciprocal axes of the conventional cell.", "The remaining notes are on the crystal's structure and ground state.", "Nearly all the compounds of Fr from which the hull is built are copies of like elements' compounds, so a missing competing phase is likelier than usual.", "The gap of a halide in r²SCAN is typically 25 to 35% too narrow, by our tests.", "With spin–orbit coupling a gap in r²SCAN is usually too narrow, so it needn't be nearer the real one than the gap without."], "structure": {"cell": {"a": 4.346, "c": 23.596}, "sites": [["Fr", "2a", 0, 0, 0], ["Fr", "4e", 0, 0, 0.3682], ["Na", "4e", 0, 0, 0.2226], ["F", "2b", 0, 0, 0.5], ["F", "4d", 0, 0.5, 0.25], ["F", "4e", 0, 0, 0.1288]], "relaxed_in": "r²SCAN", "starting_structure": "a guess, made by putting other elements into another crystal's structure, with its cell estimated from like compounds, by learned potentials and a fit to DFT's volumes"}, "values": {"r²SCAN_gap_without_the_coupling_eV": 5.47, "r²SCAN_gap_with_the_coupling_eV": 5.27, "valence_top_at": "near k = (0.5, 0.5, 0.03)", "conduction_bottom_at": "Γ", "valence_spin_splitting_meV": 0, "valence_spin_splitting_coefficient_α_eV_Å": 0, "conduction_spin_splitting_meV": 0, "conduction_spin_splitting_coefficient_α_eV_Å": 0}, "ground_state": {"method": "r²SCAN", "program": "dft", "energy_above_hull_meV_per_atom": 17, "magnetic_order": "none"}, "notes_on_the_results": {"notes": ["Without the coupling, neither edge is a threefold level that lies clear of the other bands, so no split-off energy is given."]}, "run_times": {"this_property": ["r²SCAN+SOC single point with band energies (10 atoms, 49 k-points, with a search for the band edges over many further k-points): 75 s on 16 vCPUs (AMD EPYC)."]}}